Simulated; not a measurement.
{"what": "Decomposition of ZrI3 in the gas", "formula": "ZrI3", "about": "The first step by which one uncharged molecule falls into two, in the gas, which competes with atomic layer deposition. Routes of several steps, chains of radicals, reactions between molecules and those on surfaces weren't searched, and any of them can be far faster. The molecule is a precursor, a co-reactant or a possible by-product of a cycle that deposits a conductor, and may never have been made. Formulas show which atoms are joined, and no multiple bonds.", "method": {"program": "The DFT code, in Gaussian basis sets, with all electrons and scalar relativity (X2C), but for the values that are marked as in plane waves.", "search": "The learned potential OrbMol-v2 searched each species' shapes, conformers and spins. It also ranked the breaking of every bond outside a ring, and the usual eliminations, in which an atom or group moves through a ring of up to six to another that then leaves. It sought the saddles of up to six with low products. DFT followed the loss of each ligand from a metal, and what the potential found likeliest of the rest. Retro-ene steps, those that break two bonds of a ring, and most within one alkyl group weren't searched.", "structures": "The lowest few forms of each low spin, and the saddles, were relaxed in PBE0-D3(BJ), which also gave the harmonic vibrations. That used x2c-TZVPPall on C and H, and the energies' basis on other atoms.", "energies": "Single points on those structures, each with a search for lower electronic states, in x2c-TZVPPall (quadruple zeta from K on) with added diffuse functions, and with no counterpoise correction. Open shells are unrestricted, and so is a singlet where that lowers it. Each species has the spin that is lowest in ωB97M-V, which is the main method, and a saddle has the molecule's. ωB97M(2) is a double hybrid, which can fail badly for a partly filled d shell.", "CCSD(T)": "On restricted Hartree–Fock orbitals, in x2c-TZVPPall, plus MP2's change on going to x2c-QZVPPall with added diffuse functions. Hf to Hg instead have cc-pwCVTZ-PP and cc-pwCVQZ-PP, with core potentials. The valence is correlated, with any shells just under it. It isn't extrapolated to a complete basis.", "plane_waves": "Four functionals that are used on metals' surfaces are shown for comparison, and enter no rate. They are PAW single points on the same structures and spins, with 10 Å or more between periodic images, and cutoffs centred on 510 or 570 eV. RPBE has no dispersion, and optB88-vdW is close kin to rev-vdW-DF2, so their agreement shows little.", "thermal_terms": "An ideal gas of rigid rotors with unscaled harmonic vibrations, in one conformer. The entropy of modes under about 100 cm⁻¹ is damped by Grimme's formula. All the methods share these terms, and the spin–orbit shift.", "charges_and_bond_orders": "Intrinsic charges come from the DFT code's own form of intrinsic atomic orbitals, and bond orders are Wiberg–Mayer indices in similar orbitals.", "rates": "A channel with a saddle has transition-state theory's rate, with no tunnelling. One without is a rough ceiling, as no path was calculated: the equilibrium constant, times the rate at which its products would rejoin at every collision of hard spheres 5 Å across. That ceiling and kT/h cap every channel. A barrier to rejoining, a change of spin or the need to line up can make the real rate lower by powers of ten. Each is then slowed to 100 Pa of N2 by Lindemann and Hinshelwood's formula, with strong collisions and harmonic states. They're forward rates alone, and an error of 10 kJ/mol changes one 8-fold at 300 °C. The shared entropies' error can be tenfold too, and isn't in the spread."}, "check_against_measurements": "On 30 measured transition metals' bond enthalpies (nearly all to F, Cl or methyl, and none of them to Zr or Hf), ωB97M-V is off by a mean of 18 kJ/mol (4.8%), and passes the marks that were set beforehand. Those had too few cases like this molecule's fastest channel to check it. Against 5 measured rates of silanes' and aluminium alkyls' eliminations at high pressure, the rates were off by a mean factor of 18.1 in ωB97M-V, 19.8 in PBE0-D3(BJ) and 86.0 in r²SCAN-D4. As free-energy barriers, in ωB97M-V, 8 differences between them of over 0.2 eV (0.68 on average) were 29% off, and 100% had the right sign. So ωB97M-V missed our pass mark (tenfold, with differences under 50% off and 85% right in sign). No transition metal's rate was checked, nor the slowing at low pressure.", "searched": {"starts_of_the_molecule": 20, "channels_ranked_by_the_learned_potential": 2, "saddles_sought": 0, "saddles_that_it_found": 0}, "doubts": ["Some of these results are doubtful; see the notes after them."], "channels": [{"reaction": "ZrI3 → ZrI2 + I", "how": "a ligand leaves the metal", "products_less_the_molecule": {"enthalpy_at_298_K_kJ_per_mol": {"ωB97M-V": 344.5, "PBE0-D3(BJ)": 356.2, "r²SCAN-D4": 358.3, "ωB97M(2)": 361.0, "CCSD(T)": 363.6}, "agreement": "They agree on its sign, and span 19 kJ/mol, or 6% of ωB97M-V's.", "the_same_in_plane_waves": {"rev-vdW-DF2": 366.2, "r²SCAN+rVV10": 360.3, "optB88-vdW": 364.0, "RPBE": 336.9}, "spin–orbit_shift_within_those_kJ_per_mol (self-consistent two-component PBE0's)": -31.2, "PBE0-D3(BJ)_entropy_at_298_K_and_1_bar_J_per_mol_K": 136}, "ceiling_on_the_forward_rate_at_300_°C": {"log10_per_s_in_100_Pa_of_N2": {"ωB97M-V": -17.7, "PBE0-D3(BJ)": -18.7, "r²SCAN-D4": -18.8, "ωB97M(2)": -19.1, "CCSD(T)": -19.3}, "in_ωB97M-V": {"at_high_pressure": {"log10_per_s": -14.5, "Arrhenius_energy_kJ_per_mol": 346, "log10_of_the_prefactor_per_s": 17.0}, "log10_of_the_share_of_10_Pa_of_this_reactant_that_this_step_alone_would_split_at_equilibrium": -10.0}}}], "these_channels_together": {"conditions": "10 Pa of the vapour in 100 Pa of N2. In ωB97M-V at 300 °C the fastest is ZrI3 → ZrI2 + I, which has only a ceiling. It's for single molecules, with no oligomer counted.", "fastest_of_them_at_300_°C": "the same in every method", "log10_of_the_ceiling_on_the_forward_rate_per_s": {"100 °C": {"ωB97M-V": -33.7, "PBE0-D3(BJ)": -35.2, "r²SCAN-D4": -35.5, "ωB97M(2)": -35.9, "CCSD(T)": -36.2}, "200 °C": {"ωB97M-V": -23.9, "PBE0-D3(BJ)": -25.1, "r²SCAN-D4": -25.4, "ωB97M(2)": -25.6, "CCSD(T)": -25.9}, "300 °C": {"ωB97M-V": -17.7, "PBE0-D3(BJ)": -18.7, "r²SCAN-D4": -18.8, "ωB97M(2)": -19.1, "CCSD(T)": -19.3}, "400 °C": {"ωB97M-V": -13.3, "PBE0-D3(BJ)": -14.2, "r²SCAN-D4": -14.3, "ωB97M(2)": -14.5, "CCSD(T)": -14.7}}, "spread_across_methods_in_powers_of_ten": {"100 °C": 2.6, "200 °C": 2.0, "300 °C": 1.6, "400 °C": 1.4}, "°C_at_which_the_ceiling_on_the_forward_rate_reaches_0.01_per_s": {"ωB97M-V": "over 800", "PBE0-D3(BJ)": "over 800", "r²SCAN-D4": "over 800", "ωB97M(2)": "over 800", "CCSD(T)": "over 800"}, "°C_at_which_ZrI3 → ZrI2 + I_alone_would_split_1%_of_10_Pa_of_its_reactant_at_equilibrium": {"ωB97M-V": "over 800", "PBE0-D3(BJ)": "over 800", "r²SCAN-D4": "over 800", "ωB97M(2)": "over 800", "CCSD(T)": "over 800"}}, "species": [{"species": "ZrI3", "spin_in_ωB97M-V": "doublet", "spins_relaxed_in_DFT": ["doublet"], "in_PBE0-D3(BJ)": {"ligands": [{"ligand": "I", "count": 3, "distances_Å": {"Zr–I": [2.686]}, "summed_bond_order": 1.13, "intrinsic_charge_e": -0.27}], "centre's_charge_e": {"intrinsic": 0.81, "Bader": 1.65}, "dipole_moment_D": 0.01, "highest_filled_level_eV": -6.23, "orbital_gap_eV": 3.33, "zero_point_energy_kJ_per_mol": 4.8, "entropy_at_298_K_J_per_mol_K": 391, "atoms_Å": "Zr 0.000 0.000 0.000; I 2.091 1.012 -1.347; I 0.217 -2.376 1.233; I -2.305 1.372 0.124"}}, {"species": "ZrI2", "spin_in_ωB97M-V": "triplet", "spins_relaxed_in_DFT": ["singlet", "triplet"], "other_low_spins'_electronic_energies_over_it_kJ_per_mol": {"broken-symmetry singlet": {"ωB97M-V": 8.4, "PBE0-D3(BJ)": 16.4, "r²SCAN-D4": 17.5, "ωB97M(2)": 14.6}}, "in_PBE0-D3(BJ)": {"ligands": [{"ligand": "I", "count": 2, "distances_Å": {"Zr–I": [2.711]}, "summed_bond_order": 1.03, "intrinsic_charge_e": -0.35}], "centre's_charge_e": {"intrinsic": 0.7, "Bader": 1.24}, "atoms_Å": "Zr 0.000 0.000 0.000; I 1.394 1.766 1.513; I -0.459 -2.444 -1.079"}}, {"species": "I", "spin_in_ωB97M-V": "doublet"}], "relaxed_again_in_plane_waves": {"method": "From the same search, relaxed in rev-vdW-DF2 with the spin held, and with vibrations by finite differences. Its entropy is harmonic, at 1 bar, with softer modes raised to 50 cm⁻¹.", "species": [{"species": "ZrI3", "in_rev-vdW-DF2": {"spin": "doublet", "entropy_at_298_K_J_per_mol_K": 404, "wavenumbers_cm⁻¹_(imaginary_as_negative)": "35 39 39 152 258 258"}}]}, "notes_on_the_results": {"doubts": ["In ωB97M-V the broken-symmetry singlet of ZrI2 is only 8 kJ/mol higher, which is too little to be sure of its spin."]}, "run_times": ["search over shapes, conformers and spins, with the learned potential OrbMol-v2, 2 runs (3 to 4 atoms): 13 to 18 s each on 4 vCPUs (AMD EPYC).", "rev-vdW-DF2 relaxations and vibrations in plane waves, in the DFT code (4 atoms): 2,758 s on 8 vCPUs (Intel Xeon).", "single points in four functionals in plane waves, in the DFT code, 4 runs (1 to 4 atoms): 173 to 634 s each on 8 vCPUs (AMD EPYC, Intel Xeon).", "PBE0-D3(BJ) relaxations and vibrations, in the DFT code, 3 runs (1 to 4 atoms): 8 to 6,426 s each on 4 vCPUs (AMD EPYC, Intel Xeon).", "single points in four functionals, with PBE0's charges and bond orders, in the DFT code, 4 runs (1 to 4 atoms): 8 to 1,019 s each on 4 vCPUs (AMD EPYC, Intel Xeon).", "survey of the ways to fall apart, with the learned potential OrbMol-v2 (4 atoms): 27 s on 4 vCPUs (AMD EPYC).", "PBE0 single points without and with spin–orbit coupling, in the DFT code, 3 runs (1 to 4 atoms): 5 to 184 s each on 4 vCPUs (AMD EPYC, Intel Xeon).", "CCSD(T) in a triple-zeta basis, and MP2 in a quadruple-zeta one, in the DFT code (4 atoms): 663 s on 16 vCPUs (AMD EPYC).", "CCSD(T) in a triple-zeta basis, and MP2 in a quadruple-zeta one, in the DFT code (3 atoms): 196 s on 8 vCPUs (AMD EPYC).", "CCSD(T) in a triple-zeta basis, and MP2 in a quadruple-zeta one, in the DFT code (1 atoms): 5 s on 4 vCPUs (AMD EPYC)."]}